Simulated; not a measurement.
{"formula": "Cr5SnS8", "space_group": "Cm", "property": "magnetic ground state among collinear orders", "method": {"name": "r²SCAN", "program": "dft", "known_error": "On metals of V to Ni other than oxides and halides in our tests, it told rightly whether a magnet has a net moment or is an antiferromagnet in 82 of 96, made strong magnets' net moments 14% too large on average, and gave moments to 13 of 22 that have no magnetic order. Its competing phases and elements may have used one too. Put on one zero, their energies agreed within 0.13 meV per atom in nine of ten, but about one magnetic run in fifty ended in another state."}, "notes": ["The moments are spins alone, and a site's is that within a sphere whose radius is about 0.4 of its atom's shortest bond.", "A label such as Cr1 counts that element's sites, in the structure's order.", "The values with spin–orbit coupling rest on a further run, with no atom moved and the spins started along c. All the others leave it out.", "Without a U, r²SCAN can turn an insulating sulfide or selenide with moments into a metal, as r²SCAN did GaV₄S₈ in our tests, though most such metals had no gap in HSE06 either.", "r²SCAN can give a metal moments that are too large, or that the real one lacks, and can choose the wrong order.", "r²SCAN's large moments on Cr made several metals' volumes over 5% too large in our tests."], "caution": "Some of these results are doubtful; see the notes after them.", "structure": {"cell": {"a": 18.052, "b": 3.441, "c": 8.627, "beta": 103.57}, "sites": [["Cr", "2a", 0, 0, 0], ["Cr", "2a", 0.0446, 0, 0.3518], ["Cr", "2a", 0.3469, 0, 0.021], ["Cr", "2a", 0.635, 0, 0.6857], ["Cr", "2a", 0.6843, 0, 0.0437], ["Sn", "2a", 0.8113, 0, 0.5737], ["S", "2a", 0.1044, 0, 0.8625], ["S", "2a", 0.1701, 0, 0.5238], ["S", "2a", 0.2568, 0, 0.1879], ["S", "2a", 0.4308, 0, 0.8433], ["S", "2a", 0.5138, 0, 0.5101], ["S", "2a", 0.5788, 0, 0.1702], ["S", "2a", 0.7713, 0, 0.8582], ["S", "2a", 0.9175, 0, 0.1778]], "relaxed_in": "r²SCAN", "starting_structure": "a calculated one from the Alexandria database"}, "values": {"magnetic_order": "antiferromagnetic", "kind_of_order_is_decided_in_this_method": false, "net_moment_μB_per_formula_unit": 0.0, "site_moments_μB": {"Cr1": [2.65, -2.65], "Cr2": [2.74, -2.74], "Cr3": [2.72, -2.72], "Cr4": [2.82, -2.82], "Cr5": [2.83, -2.83], "S1": [0.06, -0.06], "S2": [0.07, -0.07], "S3": [0.09, -0.09], "S5": [0.1, -0.1], "S6": [0.04, -0.04], "S7": [0.05, -0.05]}, "with_spin_orbit": {"sizes_of_spin_moments_μB": {"Cr": {"from": 2.64, "to": 2.83}}}, "without_it_on_the_same_k_points": {"sizes_of_spin_moments_μB": {"Cr": {"from": 2.64, "to": 2.83}}}, "list_of_orders": [{"order": "parallel spins", "energy_meV_per_magnetic_atom": 0}, {"order": "the ground state's order (spins opposed in none of the Cr4–Cr5 pairs at 3.03 Å, all of the Cr1–Cr2 pairs at 3.04 Å, all of the Cr1–Cr3 pairs at 3.41 Å, none of the Cr1–Cr5 pairs at 3.68 Å, none of the Cr2–Cr3 pairs at 4.41 Å, none of the Cr3–Cr4 pairs at 4.51 Å and all of the Cr1–Cr2 pairs at 4.59 Å)", "energy_meV_per_magnetic_atom": 2.5}, {"order": "spins opposed in none of the Cr4–Cr5 pairs at 3.03 Å, all of the Cr1–Cr2 pairs at 3.04 Å, all of the Cr1–Cr3 pairs at 3.41 Å, all of the Cr1–Cr5 pairs at 3.68 Å, none of the Cr2–Cr3 pairs at 4.41 Å, none of the Cr3–Cr4 pairs at 4.51 Å and all of the Cr1–Cr2 pairs at 4.59 Å", "energy_meV_per_magnetic_atom": 3.2}, {"order": "spins opposed in all of the Cr4–Cr5 pairs at 3.03 Å, all of the Cr1–Cr2 pairs at 3.04 Å, all of the Cr1–Cr3 pairs at 3.41 Å, all of the Cr1–Cr5 pairs at 3.68 Å, none of the Cr2–Cr3 pairs at 4.41 Å, all of the Cr3–Cr4 pairs at 4.51 Å and all of the Cr1–Cr2 pairs at 4.59 Å", "energy_meV_per_magnetic_atom": 9.8}]}, "ground_state": {"method": "r²SCAN", "program": "dft", "energy_above_hull_meV_per_atom": 53}, "notes_on_the_results": {"notes": ["By their coarse meshes of k-points, the list's energies can be several meV off.", "The magnetic order is undecided, since the lowest states are too close to rank with confidence. One of them has a net moment of 9.4 μB per formula unit, and the values are for another. Spins are opposed in all of the Cr1–Cr2 pairs at 2.95 Å and in none of the Cr4–Cr5 pairs at 3.01 Å.", "This is the lowest state found from 42 collinear starts. The list's distances and energies, per Cr, are from rougher runs with fewer k-points, on the structure relaxed from parallel spins. With the two compared states relaxed and with the full k-points, this state lies 6.9 meV per Cr below parallel spins. The list leaves out further states, from +3.6 up.", "The ground state's Fermi level lies about 0.7 eV above a gap of about 0.4 eV, with 2 electrons between them for every 28 atoms."]}}